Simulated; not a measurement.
{"formula": "Ba8ZnGe2", "space_group": "C2/m", "property": "orbital make-up of the electronic states", "method": {"name": "r²SCAN, with Löwdin's projections of the states", "program": "our DFT code", "known_error": "In our tests on 61 crystals, our DFT code and VASP agreed within 0.05 eV on a centre and 1 point on a share nine times in ten, but another choice of orbitals often changes a share by 10 to 60% of itself, and typically moves a centre by 0.1 eV, or by 0.3 for an early metal's d and 0.7 for a metal's p."}, "notes": ["Our DFT code projects the states on free atoms' orbitals, made orthogonal by Löwdin's method, and our own script averages over energy, so counts and shares are approximate.", "A shell's centre is the mean energy of the middle 80% of its filled states, over all its element's atoms, and its marks are the means around their 10% and 90% points. Its count includes its share of the bonds, so a formally empty shell has one too.", "In our tests against measurement (in arXiv:1505.05245 and arXiv:2007.11150), r²SCAN put the d states of Zn and Cd 1.6 to 3.2 eV too high.", "Energies are from the Fermi level, and states are counted down to −17 eV. A shell may have gaps between its marks, so its centre is a mean and needn't be a level. Weight in a distant band can pull a mark far out, and the centre too.", "Densities of states are of both spins, and are converged to about 5%, except beside narrow peaks and in dips. Those at the Fermi level are averaged over about 0.1 eV, so beside a steep edge they take in its tail.", "The rest of the states lies in shells that aren't named, such as most elements' outer s, or in no orbital, as between the atoms. Most metals' empty p shells aren't projected on, so their neighbours' counts and shares take in part of that weight.", "The empty d shell of Ba is projected on for the shares, and not for the counts.", "The d shell of Ba is wide enough to take in part of the neighbours' states, so its weight at the Fermi level can be too high.", "These states are calculated without spin–orbit coupling, which would split Ba 5p.", "The remaining notes are on the crystal's structure and ground state.", "r²SCAN can give a metal moments that are too large, or that the real one lacks, and can choose the wrong order."], "structure": {"cell": {"a": 21.301, "b": 5.693, "c": 8.003, "beta": 101.94}, "sites": [["Ba", "4i", 0.0914, 0, 0.4391], ["Ba", "4i", 0.1659, 0, 0.9602], ["Ba", "4i", 0.2899, 0, 0.6745], ["Ba", "4i", 0.4596, 0, 0.2006], ["Zn", "2a", 0, 0, 0], ["Ge", "4i", 0.303, 0, 0.2714]], "relaxed_in": "r²SCAN", "starting_structure": "a calculated one from the Alexandria database"}, "values": {"filled_shells": {"Ba 5p": {"electrons_per_atom": 6.0, "centre_eV": -14.55, "lower_mark_eV": -14.9, "upper_mark_eV": -14.2}, "Zn 3d": {"electrons_per_atom": 10.0, "centre_eV": -7.07, "lower_mark_eV": -7.1, "upper_mark_eV": -7.0}, "Ge 4s": {"electrons_per_atom": 1.8, "centre_eV": -7.58, "lower_mark_eV": -7.7, "upper_mark_eV": -7.2}, "Ge 4p": {"electrons_per_atom": 4.3, "centre_eV": -1.42, "lower_mark_eV": -2.2, "upper_mark_eV": -0.8}}, "states_at_the_fermi_level_per_eV_per_atom": 0.36, "mean_states_per_eV_per_atom_in_ranges_from_the_fermi_level": {"−1.5 to 0 eV": 0.82, "−0.3 to 0 eV": 0.57, "0 to 0.3 eV": 0.58, "0 to 1.5 eV": 1.2}, "shares_at_the_fermi_level_percent": {"Ba 5d": 75, "Ge 4p": 5, "Ge 4s": 1, "the rest": 19}, "states_at_the_fermi_level_per_eV_per_atom_of_its_element": {"Ba 5d": 0.37, "Zn 3d": 0.003, "Ge 4s": 0.012, "Ge 4p": 0.1}}, "ground_state": {"method": "r²SCAN", "program": "our DFT code", "energy_above_hull_meV_per_atom": 57, "magnetic_order": "antiferromagnetic"}, "notes_on_the_results": {"notes": ["Within 1.5 eV of the Fermi level the density of states, per eV and atom and averaged over about 0.1 eV, is highest (1.49) at +1.05 eV. Within 1.5 eV of the Fermi level it is lowest (0.36) at the Fermi level."]}, "run_times": {"this_property": ["Our DFT code, r²SCAN single point with density of states, 2 runs (22 atoms, 90 k-points, 432-point k-mesh for the density of states, spin-polarised): 10 to 11 min each on 16 vCPUs (AMD EPYC).", "Of these, the runs added for the analysis of the shells (methods run: r²SCAN) used 3.0 vCPU-hours.", "Of these, the runs added for the analysis of the Fermi level (methods run: r²SCAN) used 2.8 vCPU-hours.", "A calculation may also rest on runs that weren't added for it."]}}